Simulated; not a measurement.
{"what": "The least recoil energy that knocks GeCl off a surface, as in sputtering and in the ion step of plasma atomic layer etching", "surface": "bare Ge(100), with buckled dimers (p(2×2)), then modified (added HCl: 1 in the cell, or 0.8 per nm²)", "kick": "It's given to the group GeCl, led by its Ge, along the outward normal. All its atoms get the same velocity, whereas a real collision usually hits one. Of a recoil of the Ge alone, only 67% would be the motion of the group as a whole, so its threshold could be quite different.", "series": "Other records change the material, its ending, the modifier, its coverage, the kicked atoms or the angle.", "method": "Born–Oppenheimer molecular dynamics in plane-wave PAW DFT, with r²SCAN in VASP, a cutoff of 400 eV and no dipole correction. It has a shifted 2×2 mesh, Gaussian smearing of 0.08 eV, whose free energy it follows, and the PAW files Cl, Ge and H.", "search": "The kicked atoms are given one common velocity, and the rest start still, at 0 K. Velocity Verlet moves them on VASP's forces, with no thermostat and a time step that keeps each move under about 0.1 Å. As bonds stretch, the electrons are solved again from spin-polarised starts, and a lower state is taken. A trial near the threshold then goes back to about where that state became the lower. The energy that it still gains is added to the outward motion of the kicked atoms and their ligands. A trial ends once the leading atom has turned back, or has come clear, with whatever it carries, by 2.5 Å more than the covalent radii's sum and at least 4 Å, or by 0.8 Å less once it's over the whole slab and pulled by under 0.2 eV/Å. One that does neither in 1.6 ps or 700 steps, or that nears the slab's next image, counts as not leaving. One that is clear counts as leaving if it has energy to spare. That is its kinetic energy along the normal, less the binding that remains and the numerical drift of the total energy, of which a hot molecule, or one with atoms that weren't kicked, is charged only its rise's share. The binding comes from the slab and the fragment calculated apart, each neutral and as it stands. Kicks are tried until one that takes it off and one that doesn't lie within 6%. That assumes that a stronger kick never does less, which can fail where the atom runs into others or can take them with it. Where that seemed likely, a weaker kick was tried too.", "limits": "This is one site and one direction, and counts only the first flight. What leaves is taken to be neutral, and the electrons stay in their lowest state that was found. Their total spin is free to change, which a real flight may be too quick for, and would then cost more. There are no vibrations, which would spread the threshold, and no spin–orbit coupling, which would lower it for a heavy open-shell atom. It isn't the ion energy at which sputtering begins, since an ion passes on only part of its energy, and that has to be turned outwards.", "check_against_measurements": "Three thresholds in r²SCAN were checked against electron-beam damage. A threshold's largest part is the energy to free an atom, which was checked by 24 elements' cohesive energies, without zero-point or spin–orbit terms. In r²SCAN those are a mean of 0.36 eV (6%) off, and the differences between elements 0.51 eV (25%), of which 94% have the right sign. The three thresholds meet the marks that were set beforehand, but those differences miss theirs, of 20%, so a comparison between elemental solids is rough. Ge's own cohesive energy is 3.89 eV, 0.8% over its sublimation enthalpy at 298 K (CODATA, 1989). Its bonds to other elements weren't checked.", "slab": "ClGe₅₆H₁₇, over 128 Å². The slab was cut from the bulk crystal, with 7 atomic layers and an H-capped back. The lowest 2 layers and their H are held. Of the surface before its modification: The p(2×2) buckling stands in for the real face's closely related c(4×2). The modified layer is the lowest, in r²SCAN+rVV10 in our DFT code, of those that learned potentials proposed after 4,843 trial structures. A plasma leaves a layer that is less ordered, and often thicker. Its lattice is r²SCAN+rVV10's, from our DFT code. Its free atoms were relaxed in r²SCAN in VASP, to a largest force of 0.03 eV/Å.", "threshold_in_r²SCAN": {"eV": 6.54, "between_eV": [6.366, 6.716], "found": "as the middle of those two kicks, to within 2.7%", "the_Ge_leaves_just_above_it_as": "GeCl", "ratio_to_the_frozen_removal_energy": 1.35, "note": "After a kick of 6.366 eV, GeCl turns back, with any bonds to the slab stretched far or broken. It then still has 0.6 eV of sideways motion, and wasn't followed further, so it might bounce off, and a kick under this threshold remove it in the end."}, "the_kicked_atoms": {"about": "In r²SCAN, before the kick. Bonds are judged by distance, up to 1.25 times the covalent radii's sum, but none is counted between a compound's cations, and only one for an H on a non-metal. Bader's charges scatter by about 0.1 e between like atoms, and divide a bond between the host's own atoms unreliably.", "kicked_mass_Da": 108.1, "depth_of_the_Ge_under_the_highest_atom_Å": 2.04, "bonds_to_the_rest_Å": {"Ge–Ge": [2.46, 2.46, 2.51]}, "bonds_within_the_group_Å": {"Ge–Cl": [2.2]}, "Bader_charges_e": {"the_kicked_Ge": 0.45, "the_whole_group": -0.1, "mean_of_the_atoms_that_hold_it": {"Ge": 0.05}}, "the_slab's_gap_on_these_k_points_eV": 0.6}, "frozen_removal_energy": {"about": "The energy to take the kicked atoms far away with every atom frozen, theirs and the slab's, as single points on the r²SCAN structure. The slab and the free atoms are each neutral, and each the lowest that a few starting spins led to. The other methods start from r²SCAN's electronic states, and only rVV10 has long-range dispersion. Nothing relaxes, so it's more than a desorption energy.", "eV": {"r²SCAN": 4.86, "r²SCAN+rVV10": 5.07, "PBEsol": 4.77, "RPBE": 3.84, "HSE06": 5.02}, "the_methods": "agree that it costs energy", "spread_eV": 1.23, "spread_%_of_r²SCAN's": 25.4, "moments_in_r²SCAN_μB": {"free GeCl": 1, "the slab that is left": 0.0}, "note": "A level of the slab's is partly filled, by the smearing or at only some k-points, so its moment isn't an isolated vacancy's."}, "trials_in_r²SCAN": [{"kick_eV": 6.366, "outcome": "the Ge turned back, while still moving fast sideways", "after_fs": 529, "steps_calculated": 241, "highest_rise_of_the_group's_centre_Å": 4.56, "gained_by_changes_of_spin_state_eV": 0.01, "drift_of_the_total_energy_%_of_the_kick": -1.1}, {"kick_eV": 6.716, "outcome": "GeCl leaves", "after_fs": 260, "steps_calculated": 119, "highest_rise_of_the_group's_centre_Å": 4.51, "kinetic_energy_along_the_normal_eV": 0.46, "binding_that_remains_eV": 0.14, "spare_eV": 0.37, "gained_by_changes_of_spin_state_eV": 0.01, "drift_of_the_total_energy_%_of_the_kick": -0.7}, {"kick_eV": 7.103, "outcome": "GeCl leaves", "after_fs": 230, "steps_calculated": 109, "highest_rise_of_the_group's_centre_Å": 4.59, "kinetic_energy_along_the_normal_eV": 0.9, "binding_that_remains_eV": 0.16, "spare_eV": 0.76, "gained_by_changes_of_spin_state_eV": 0.05, "drift_of_the_total_energy_%_of_the_kick": -0.3}], "the_slowest_flight_that_left": {"about": "In r²SCAN, after the kick of 6.716 eV. The rise, the kinetic energy and the pull are along the normal, for the centre of mass of the kicked atoms with any ligands that hung on them, less any that have broken away. Their moment is that within the PAW spheres, which hold only part of it.", "columns": ["fs", "rise_Å", "kinetic_energy_eV", "the_cell's_potential_energy_eV", "pull_back_eV_per_Å", "moment_μB"], "rows": [[16.19, 0.55, 5.89, 0.78, 2.64, 0.0], [31.59, 1.02, 4.47, 2.06, 3.18, 0.0], [51.39, 1.53, 3.24, 3.11, 1.88, 0.0], [73.39, 2.02, 2.46, 3.67, 1.35, 0.06], [99.79, 2.54, 1.81, 3.98, 1.18, 0.0], [128.39, 3.01, 1.31, 4.43, 0.99, 0.0], [165.79, 3.52, 0.85, 4.93, 0.66, 0.25], [209.79, 4.02, 0.61, 5.22, 0.43, 0.29], [260.39, 4.51, 0.46, 5.37, 0.2, 0.38]], "hardest_pull_eV_per_Å": 3.21, "at_a_rise_of_Å": 0.95, "as_GeCl_comes_clear": {"angle_from_the_normal_deg": 38, "kinetic_energy_of_its_sideways_motion_eV": 0.29, "kinetic_energy_of_its_rotation_and_vibration_eV": 0.11, "kinetic_energy_of_the_slab_eV": 0.44, "largest_move_of_an_atom_of_the_slab_Å": 1.45}}, "tests_of_the_method": {"The frozen removal energy in r²SCAN on a Γ-centred 3×3 mesh": {"eV": 4.89, "difference_eV": 0.03, "difference_%": 0.6}}, "structure": {"about": "In Å, with atoms counted from 0.", "cell": [[11.313, 0.0, 0.0], [0.0, 11.313, 0.0], [0.0, 0.0, 25.2]], "symbols": ["Ge", "Ge", "Ge", "Ge", "Ge", "Ge", "Ge", "Ge", "Ge", "Ge", "Ge", "Ge", "Ge", "Ge", "Ge", "Ge", "H", "H", "H", "H", "H", "H", "H", "H", "H", "H", "H", "H", "H", "H", "H", "H", "Ge", "Ge", "Ge", "Ge", "Ge", "Ge", "Ge", "Ge", "Ge", "Ge", "Ge", "Ge", "Ge", "Ge", "Ge", "Ge", "Ge", "Ge", "Ge", "Ge", "Ge", "Ge", "Ge", "Ge", "Ge", "Ge", "Ge", "Ge", "Ge", "Ge", "Ge", "Ge", "Ge", "Ge", "Ge", "Ge", "Ge", "Ge", "Ge", "Ge", "Cl", "H"], "positions": [[8.485, 5.657, 2.938], [0.0, 8.485, 2.938], [8.485, 0.0, 2.938], [0.0, 2.828, 2.938], [2.828, 5.657, 2.938], [5.657, 8.485, 2.938], [2.828, 0.0, 2.938], [5.657, 2.828, 2.938], [9.899, 4.243, 4.352], [1.414, 7.071, 4.352], [9.899, 9.899, 4.352], [1.414, 1.414, 4.352], [4.243, 4.243, 4.352], [7.071, 7.071, 4.352], [4.243, 9.899, 4.352], [7.071, 1.414, 4.352], [7.63, 4.815, 2.007], [9.34, 6.498, 2.007], [0.842, 9.34, 2.007], [10.472, 7.63, 2.007], [7.648, 10.459, 2.0], [9.322, 0.855, 2.0], [10.459, 1.992, 2.0], [0.855, 3.665, 2.0], [1.992, 4.802, 2.0], [3.665, 6.511, 2.0], [4.802, 7.648, 2.0], [6.511, 9.322, 2.0], [1.974, 10.472, 2.007], [3.683, 0.842, 2.007], [4.815, 1.974, 2.007], [6.498, 3.683, 2.007], [0.015, 5.645, 5.759], [2.874, 8.44, 5.765], [11.308, 0.006, 5.767], [2.79, 2.867, 5.757], [5.64, 5.673, 5.762], [8.446, 8.523, 5.757], [5.669, 11.298, 5.759], [8.521, 2.792, 5.757], [1.409, 4.268, 7.259], [4.259, 7.054, 7.279], [1.441, 9.873, 7.097], [4.229, 1.431, 7.079], [7.086, 4.228, 7.079], [9.883, 7.085, 7.079], [7.045, 9.904, 7.259], [9.913, 1.401, 7.256], [2.832, 5.646, 8.746], [5.667, 8.481, 8.746], [2.831, 0.011, 8.484], [5.622, 2.858, 8.456], [8.456, 5.692, 8.456], [11.303, 8.484, 8.484], [8.495, -0.019, 8.705], [0.019, 2.818, 8.705], [4.248, 4.097, 10.069], [7.216, 7.065, 10.07], [4.081, 9.854, 10.085], [7.005, 1.473, 10.002], [9.839, 4.307, 10.003], [1.458, 7.232, 10.084], [9.864, 9.751, 10.088], [1.562, 1.449, 10.088], [6.105, 5.208, 11.239], [8.868, 8.072, 11.704], [4.873, 0.697, 10.893], [7.88, 3.431, 11.215], [10.615, 6.439, 10.893], [2.384, 8.928, 11.708], [0.69, 10.622, 10.872], [3.24, 2.446, 11.704], [8.462, 2.849, 13.253], [5.822, 5.491, 12.732]], "held_atoms": [0, 1, 2, 3, 4, 5, 6, 7, 8, 9, 10, 11, 12, 13, 14, 15, 16, 17, 18, 19, 20, 21, 22, 23, 24, 25, 26, 27, 28, 29, 30, 31], "kicked_atoms": [67, 72], "direction_of_the_kick": [0, 0, 1], "moves_of_over_0.2_Å_by_the_end_of_the_trial_at_6.716_eV": {"Ge 43": [0.1, 0.12, 0.22], "Ge 45": [-0.12, -0.1, 0.22], "Ge 48": [0.08, -0.03, 0.2], "Ge 49": [0.03, -0.08, 0.2], "Ge 51": [0.09, 0.08, 0.46], "Ge 52": [-0.08, -0.09, 0.46], "Ge 56": [0.2, 0.34, 0.42], "Ge 57": [-0.34, -0.2, 0.42], "Ge 59": [0.45, 0.28, 0.4], "Ge 60": [-0.28, -0.45, 0.4], "Ge 64": [-0.18, 0.18, 1.06], "Ge 65": [0.08, -0.15, -0.22], "Ge 66": [0.34, 0.1, 0.04], "Ge 67": [-0.13, 0.13, 4.6], "Ge 68": [-0.1, -0.33, 0.04], "Ge 71": [0.15, -0.08, -0.21], "Cl 72": [-1.71, 1.72, 4.32], "H 73": [-1.01, 1.01, -0.21]}}, "run_times": ["r²SCAN relaxation in VASP (74 atoms): 481 s on 32 vCPUs (AMD EPYC).", "single point in VASP (r²SCAN), 6 runs (72 to 74 atoms): 168 to 919 s each on 32 vCPUs (AMD EPYC, Intel Xeon).", "single points of a free atom or molecule in VASP, in several spin states (r²SCAN), 3 runs (2 atoms): 66 to 79 s each on 16 vCPUs (AMD EPYC).", "a leg of a r²SCAN trajectory in VASP, 10 runs (74 atoms): 621 to 5,020 s each on 32 vCPUs (AMD EPYC, Intel Xeon).", "single points in VASP (r²SCAN, r²SCAN+rVV10, PBEsol, RPBE), 2 runs (72 to 74 atoms): 137 to 417 s each on 32 vCPUs (AMD EPYC, Intel Xeon).", "single points of a free atom or molecule in VASP, in several spin states (r²SCAN, r²SCAN+rVV10, PBEsol, RPBE) (2 atoms): 133 s on 16 vCPUs (Intel Xeon).", "r²SCAN single point in VASP, with Bader's charges by critic2 (74 atoms): 112 s on 32 vCPUs (AMD EPYC).", "single points in VASP (r²SCAN, HSE06), 2 runs (72 to 74 atoms): 917 to 1,660 s each on 32 vCPUs (AMD EPYC).", "single points of a free atom or molecule in VASP, in several spin states (r²SCAN, HSE06) (2 atoms): 84 s on 16 vCPUs (Intel Xeon)."]}